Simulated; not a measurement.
{"formula": "TlHg2MnCl8", "space_group": "P-1", "property": "relaxed structure and formation energy", "method": {"name": "r²SCAN+U+rVV10 (U = 1.7 eV on Mn)", "program": "our DFT code", "known_error": "On oxides and halides with a U in our tests, it missed measured formation enthalpies by 0.03 eV per atom and volumes by 2% on average. Its competing phases and elements may have used any of our builds. Put on one zero, their energies agreed within 0.13 meV per atom in nine of ten, but about one magnetic run in fifty ended in another state."}, "notes": ["The values with spin–orbit coupling rest on a further run, with no atom moved and the spins started along c. All the others leave it out. In our tests on six compounds, our DFT code and VASP differed by 0.01 eV per atom on average in the coupling's effect on the formation energy.", "The hull is built from a list of measured and predicted phases of these elements, in the same method. Most of those were relaxed by a learned potential and then loosely by DFT, which in a few left the potential's cell as it was.", "The energies of the metals with a U, and of O₂, F₂ and Cl₂, each have a shift that is fitted to measured formation enthalpies.", "A label such as Cl1 counts that element's sites, in the structure's order.", "Our list of phases has no other structure of this formula, so none was compared.", "Its gap is called direct or indirect in the zone of the magnetic cell, which is twice as large as the crystal's primitive cell and folds its bands.", "In our tests on five chlorides and bromides, the gap in r²SCAN with a U was up to 1.5 eV too narrow.", "r²SCAN+U+rVV10 can choose the wrong magnetic order, or give one to a crystal that really has none."], "caution": "Some of these results are doubtful; see the notes after them.", "structure": {"cell": {"a": 6.331, "b": 6.133, "c": 8.783, "alpha": 112.89, "beta": 92.53, "gamma": 101.64}, "sites": [["Tl", "1a", 0, 0, 0], ["Hg", "2i", 0.4671, 0.721, 0.2261], ["Mn", "1b", 0, 0, 0.5], ["Cl", "2i", 0.0673, 0.6542, 0.2249], ["Cl", "2i", 0.2325, 0.8938, 0.6596], ["Cl", "2i", 0.2847, 0.2649, 0.4724], ["Cl", "2i", 0.506, 0.2876, 0.0897]], "relaxed_in": "r²SCAN+U+rVV10 (U = 1.7 eV on Mn)", "before_relaxation": {"source": "a calculated one from the Alexandria database", "space_group": "P-1", "cell": {"a": 6.51, "b": 7.199, "c": 8.958, "alpha": 111.37, "beta": 95.49, "gamma": 97.78}, "sites": [["Tl", "1a", 0, 0, 0], ["Hg", "2i", 0.4908, 0.7046, 0.2099], ["Mn", "1b", 0, 0, 0.5], ["Cl", "2i", 0.118, 0.7568, 0.2292], ["Cl", "2i", 0.1995, 0.8848, 0.6545], ["Cl", "2i", 0.2763, 0.264, 0.5343], ["Cl", "2i", 0.4558, 0.2886, 0.0665]]}}, "values": {"formation_energy_eV_per_atom": -0.976, "energy_above_hull_meV_per_atom": 65, "band_gap_eV": 1.23, "gap_is_direct": false, "least_direct_gap_eV": 1.25, "density_g_per_cm3": 5.14, "volume_Å3_per_atom": 25.41, "magnetic_order": "antiferromagnetic", "kind_of_order_is_decided_in_this_method": true, "net_moment_μB_per_formula_unit": 0.0, "formation_energy_with_spin_orbit_eV_per_atom": -0.956, "band_gap_with_spin_orbit_eV": 1.22, "dimensions_of_bonding": 3, "is_polar": false, "nearest_neighbours_Å": {"Mn–Cl": 2.26, "Hg–Cl": 2.48, "Tl–Cl": 3.23}, "neighbours": {"Tl": "10 Cl at 3.23 to 3.86 Å [2 more Cl at 4.00 Å]", "Hg": "5 Cl at 2.48 to 2.98 Å", "Mn": "6 Cl (2 at 2.26, 2 at 2.34 and 2 at 2.64 Å) [MnCl₆ octahedron, uneven bonds]", "Cl1": "1 Hg at 2.48 Å, 1 Mn at 2.64 Å (Hg–Cl–Mn 107°) and 2 Tl at 3.48 and 3.64 Å", "Cl2": "1 Mn at 2.34 Å, 1 Hg at 2.53 Å (Mn–Cl–Hg 100°) and 1 Tl at 3.29 Å", "Cl3": "1 Mn at 2.26 Å and 1 Hg at 2.98 Å (Mn–Cl–Hg 89°)", "Cl4": "2 Hg at 2.52 and 2.77 Å (96° apart) and 2 Tl at 3.23 and 3.86 Å"}, "shortest_distances_of_other_pairs_Å": {"Hg–Mn": 3.72, "Hg–Hg": 3.94}, "lowest_mixture_of_other_formulas": [{"formula": "TlHg5Cl11", "space_group": "C2/m", "share_of_atoms": 0.567, "formation_energy_eV_per_atom": -0.827, "structure_is_from": "the Materials Project"}, {"formula": "MnCl2", "space_group": "R-3m", "share_of_atoms": 0.225, "formation_energy_eV_per_atom": -1.635, "structure_is_from": "the Materials Project"}, {"formula": "TlCl3", "space_group": "C2/m", "share_of_atoms": 0.167, "formation_energy_eV_per_atom": -0.855, "structure_is_from": "the Materials Project"}, {"formula": "TlMnCl3", "space_group": "Pnma", "share_of_atoms": 0.042, "formation_energy_eV_per_atom": -1.48, "structure_is_from": "the Materials Project"}], "energy_above_that_mixture_meV_per_atom": 65}, "notes_on_the_results": {"notes": ["DFT reaches this structure both by itself and after a learned potential has taken the relaxation's first steps. No distortion of lower symmetry was looked for, except any that an order of spins or orbitals brings, so the crystal may be unstable against one.", "The crystal's relaxation moved far from the starting structure.", "Through its 10 Cl, Tl shares edges with 4 Tl, 6 Hg and 2 Mn, and corners with 2 Hg and 2 Mn. Through its 5 Cl, Hg shares edges with 3 Tl, 1 Hg and 1 Mn, and corners with 1 Tl and 1 Mn. Through its 6 Cl, Mn shares edges with 2 Tl and 2 Hg, and corners with 2 Tl and 2 Hg.", "The formation energy is relative to hcp Tl, solid Hg, Mn's fitted energy and Cl₂'s fitted energy.", "Occupations of the d shells' natural orbitals, out of 1 for each spin, with U = 1.7 eV on Mn: Mn, majority 1.00 × 2, 0.99 × 2, 0.62 and minority 0.26, 0.13, 0.07, 0.06, 0.04.", "The electrons with a U may settle in several states, and this is the lowest that a search found in this cell."]}, "run_times": {"relaxation_and_ground_state": ["The learned potential PET-OMat, first guess at the structure, which DFT may not use (12 atoms): 6 s on 4 vCPUs (AMD EPYC).", "Our DFT code, r²SCAN+U+rVV10 single point, 26 runs (spin-polarised): from 4 s (12 atoms, 30 k-points) to 38 s (24 atoms, 48 k-points, light settings) on 16 vCPUs, summing to 6.4 min.", "Our DFT code, r²SCAN+U+rVV10 search for the lowest filling of the orbitals, 3 runs (spin-polarised, light settings): from 32 s to 49 s (both of those: 12 atoms, 8 k-points) on 4 vCPUs (Intel Xeon), summing to 2.0 min.", "Our DFT code, r²SCAN+U+rVV10 relaxation, 7 runs (spin-polarised): from 16 s (12 atoms, 40 k-points, 2 steps) to 61 s (12 atoms, 30 k-points, 17 steps) on 16 vCPUs, summing to 3.6 min.", "Our DFT code, r²SCAN+U+rVV10 single point with band energies, 4 runs (24 atoms, spin-polarised): from 24 s (72 k-points, bands at 45 k-points) to 39 s (72 k-points, bands at 82 k-points) on 16 vCPUs, summing to 1.9 min.", "Our DFT code, r²SCAN+U+rVV10+SOC single point with band energies (24 atoms, 12 k-points, bands at 13 k-points): 65 s on 16 vCPUs (Intel Xeon).", "Together these used 3.6 vCPU-hours."]}}